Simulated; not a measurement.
{"material": "amorphous SiO₂/largely crystalline HfO₂ with an oxide layer of 50% Ag and 50% Y, at 10.9×10¹⁴ cations/cm²", "family": "thinner and thicker dipole layers between amorphous silica and largely crystalline hafnia", "design": {"dopant": "Ag", "codopant": "Y", "share": 50, "cations": 12}, "added_cations_1e14_per_cm2": {"Ag": 5.44, "Y": 5.44}, "method": "Learned potentials made this structure. NEP89 quenched the two films, and PET-MAD relaxed them, and then, with every mass set to 25 u, melted the middle of the stack at 5000 K, held it at 3200 K for 4.5 ps, cooled it to 1400 K in 9 ps and then to 100 K, and relaxed it. r²SCAN at 500 eV (PAW, Γ point, dipole correction) then relaxed it for up to 12 steps, towards 0.12 eV/Å. Atoms tagged 0 stayed where the potentials put them, and those tagged 2 moved as one body. The undoped stacks' and crystalline oxides' values were calculated beforehand in the DFT code, with the same PAW files. A threshold shift is the vacuum step of a blank, which is the same stack with a layer of HfO₂, less this stack's. The blank's layer has as many cations as this one. What HSE06 adds to the blank is taken from a blank with eight. No cell was tested for whether bonds still join the silica to the hafnia.", "check_against_measurements": "At this dose the method failed its check. With La, Al and Y, mean shifts from the blank were 0.37 V off, where predicting no shift gives 0.29, though the three came out in the measured order. From the stack with no layer, which wasn't the check's zero, they were 0.20 V off. The measured values were interpolated or scaled from other doses, and the other elements and quantities are unchecked at this one. No measured shift was compared for Ag. Measured with Y alone, in other stacks: −0.14 V for 0.1 nm of its oxide, and −0.22 V for 0.7 nm (Zheng et al., IEEE Transactions on Electron Devices, 2022).", "limits": "There is no silicon channel, gate metal or fixed charge, and the layer was put at the interface by hand. The potentials have no explicit long-range electrostatics. PET-MAD's energies favour large dipoles more than r²SCAN's do, so it probably exaggerates differences between layers. The slab's free faces can set its gap. The melt's height is fixed by an assumed volume for each oxide, which the added thickness mostly repeats.", "note": "This is one small glass. Its step scatters from glass to glass by 0.6 to 1.2 V, depending on the layer, so only the mean of many is a prediction. A state's shares are as the DFT code divides it among the atoms, and another division would give other shares.", "zero_of_the_shifts": "The blank only adds HfO₂ to HfO₂, which should shift nothing, yet its vacuum step lies 0.41 ± 0.05 V from that of the stack with no layer, for an unknown cause. So the zero of these shifts is unsure by about that much, and those from the blank were mostly more negative than the measured ones.", "threshold_shift_of_all_cells_V": {"mean": -1.019, "standard_error": 0.088, "cells": 117, "mean_from_the_stack_with_no_layer": -0.579}, "r2SCAN": {"vacuum_step_hafnia_less_silica_eV": 0.442, "slab_gap_eV": 1.531, "highest_filled_state_shares": {"O": 0.42, "Si": 0.0, "Hf": 0.04, "Y": 0.0, "Ag": 0.54}, "lowest_empty_state_shares": {"O": 0.48, "Si": 0.08, "Hf": 0.0, "Y": 0.0, "Ag": 0.44}, "threshold_shift_V": -2.246, "largest_force_left_eV_per_angstrom": 0.079, "dopants": {"Ag": {"effective_coordination_number": 3.51, "oxygen_bond_angstrom": 2.333, "share_of_its_oxygens_on_Si": 0.55, "share_of_its_oxygens_on_Hf": 0.45}, "Y": {"effective_coordination_number": 5.17, "oxygen_bond_angstrom": 2.261, "share_of_its_oxygens_on_Si": 0.36, "share_of_its_oxygens_on_Hf": 0.6}}, "Si_O_Si_bridges": 43, "oxygens_on_one_Si": 10, "O_O_bonds": 0}, "structure_from_the_learned_potentials": {"cell_angstrom": [10.5, 10.5, 30.0], "elements": "O O Si O O O O O O Si Si O Si Si Si O O O Si O O O Si O O O Si Si O O Si O O O Si O Si O O Si O O O O O Si O Si O Si Si O O Si Si Si O O O O O Si O O O O Si Si O O O O Hf Hf O Hf O O Hf O Hf O O Hf Hf O Hf O Hf O O O O O O Hf O O O O O Hf O Hf O O Hf Hf O O Hf O O O O O O O O O Hf O O O O Hf O O Hf Hf Hf O O Hf O Hf Hf O O O O O Hf O Y Ag Y O O Ag O Y Ag O Ag O O O O O Y Ag Y Ag O O Y O", "tags": "100001000111110101000100000111101001000111011101100111001001000100101010111212121111222121222211111122111121212122212122121122121111222222221122111111111111111111111111", "positions_angstrom": [[4.392, 3.293, 12.386], [2.27, 1.735, 8.398], [4.449, 5.534, 6.201], [8.019, 7.15, 5.208], [8.524, 3.012, 6.433], [0.227, 2.934, 10.786], [5.318, 6.712, 5.46], [0.569, 9.319, 8.648], [6.514, 10.289, 7.698], [2.702, 0.692, 9.671], [3.529, 1.919, 12.332], [6.05, 8.616, 9.915], [9.38, 6.564, 14.655], [3.214, 0.422, 14.998], [6.81, 8.898, 8.516], [9.872, 0.897, 12.276], [5.598, 1.404, 5.835], [8.349, 9.031, 9.113], [6.651, 0.181, 6.1], [6.735, 7.722, 7.406], [9.37, 0.597, 7.852], [1.752, 10.238, 14.694], [8.494, 4.187, 7.545], [1.124, 5.967, 8.324], [9.398, 8.479, 6.899], [2.342, 7.92, 7.177], [1.857, 1.486, 6.811], [0.669, 1.576, 11.578], [3.739, 1.281, 10.794], [3.968, 7.368, 14.145], [8.236, 0.956, 11.844], [7.057, 4.287, 8.246], [9.099, 5.717, 13.227], [2.818, 5.676, 6.107], [5.484, 4.293, 8.59], [5.255, 4.313, 10.159], [4.62, 2.615, 6.333], [8.17, 0.663, 5.664], [8.886, 5.684, 7.129], [6.861, 8.518, 11.359], [1.332, 0.518, 10.532], [5.668, 8.287, 12.477], [1.88, 10.378, 6.579], [4.366, 5.907, 11.98], [8.331, 1.962, 10.491], [9.249, 3.287, 10.181], [4.791, 5.529, 7.796], [4.221, 7.43, 12.549], [3.054, 8.066, 11.618], [1.972, 9.331, 7.812], [1.638, 6.504, 6.857], [1.896, 2.077, 12.539], [3.97, 1.074, 13.652], [8.065, 5.617, 11.996], [9.27, 1.555, 6.529], [6.573, 7.714, 5.786], [0.267, 7.437, 14.45], [0.367, 1.914, 6.252], [4.869, 4.063, 5.601], [7.71, 9.894, 11.601], [4.868, 2.918, 7.935], [9.285, 6.987, 6.247], [3.149, 9.836, 8.804], [6.674, 4.828, 12.382], [9.59, 3.572, 8.573], [6.321, 9.27, 5.314], [5.2, 4.561, 11.756], [9.541, 9.507, 8.155], [7.314, 1.648, 12.907], [3.066, 2.214, 6.014], [6.999, 1.463, 17.34], [0.346, 6.641, 5.856], [4.843, 4.59, 20.576], [8.223, 4.646, 20.56], [10.117, 0.061, 20.948], [3.12, 0.731, 23.255], [6.66, 0.562, 21.121], [8.369, 9.823, 22.776], [4.845, 10.022, 20.671], [6.618, 7.418, 24.789], [6.645, 1.964, 19.364], [8.263, 0.569, 19.268], [10.022, 5.523, 21.124], [10.168, 1.591, 19.093], [10.119, 5.979, 23.266], [3.115, 4.605, 24.74], [8.373, 3.314, 24.362], [5.901, 6.623, 16.839], [4.871, 8.566, 24.36], [6.328, 8.593, 20.393], [1.371, 7.095, 22.973], [4.868, 1.85, 22.969], [4.87, 7.097, 22.971], [3.117, 9.855, 24.723], [8.048, 7.401, 14.934], [8.185, 9.61, 20.625], [2.596, 7.532, 17.315], [3.138, 3.423, 20.247], [1.547, 0.722, 19.068], [1.078, 8.069, 19.926], [10.118, 7.417, 24.789], [3.12, 5.978, 23.266], [3.133, 0.481, 21.249], [1.35, 4.409, 20.698], [4.863, 0.878, 19.152], [0.177, 2.859, 20.517], [6.619, 5.981, 23.263], [5.174, 4.796, 17.161], [10.123, 2.164, 24.782], [3.349, 4.189, 16.91], [8.37, 8.569, 24.361], [4.769, 6.063, 19.072], [8.374, 4.573, 22.783], [1.374, 1.849, 22.964], [1.365, 9.821, 22.775], [6.552, 3.34, 20.871], [6.622, 9.861, 24.732], [3.482, 8.783, 19.928], [4.875, 9.822, 22.777], [10.124, 4.607, 24.74], [1.546, 9.864, 20.57], [3.12, 2.161, 24.789], [6.637, 5.859, 21.081], [9.913, 0.147, 17.254], [4.865, 4.571, 22.783], [4.869, 3.314, 24.364], [7.887, 5.65, 18.724], [6.62, 4.608, 24.734], [2.664, 7.0, 19.234], [6.622, 7.27, 18.769], [7.943, 10.189, 17.293], [3.099, 5.855, 21.128], [8.368, 7.098, 22.972], [10.121, 0.73, 23.256], [6.619, 2.167, 24.785], [1.37, 8.565, 24.36], [6.619, 0.732, 23.257], [3.122, 7.415, 24.792], [10.119, 9.859, 24.731], [8.371, 1.849, 22.969], [6.571, 3.871, 16.084], [0.3, 2.755, 17.561], [1.372, 3.314, 24.362], [1.37, 4.57, 22.781], [8.686, 3.97, 16.972], [10.059, 6.822, 18.589], [2.242, 8.11, 15.317], [9.038, 2.438, 15.404], [8.466, 8.438, 18.999], [1.101, 7.767, 12.497], [7.743, 7.131, 11.423], [6.109, 8.274, 15.329], [2.222, 6.88, 9.982], [6.372, 8.914, 17.556], [1.684, 3.935, 8.776], [4.167, 9.698, 15.475], [8.455, 3.118, 19.101], [2.856, 1.49, 16.164], [7.372, 10.181, 15.388], [8.72, 4.677, 10.822], [3.18, 2.303, 18.306], [1.361, 5.005, 16.517], [7.016, 1.868, 15.027], [4.079, 9.575, 17.733], [9.767, 5.537, 15.881], [1.4, 5.429, 18.995], [0.372, 1.377, 15.833], [5.302, 3.474, 18.701]]}, "structure_after_r2SCAN": {"cell_angstrom": [10.5, 10.5, 30.0], "elements": "O O Si O O O O O O Si Si O Si Si Si O O O Si O O O Si O O O Si Si O O Si O O O Si O Si O O Si O O O O O Si O Si O Si Si O O Si Si Si O O O O O Si O O O O Si Si O O O O Hf Hf O Hf O O Hf O Hf O O Hf Hf O Hf O Hf O O O O O O Hf O O O O O Hf O Hf O O Hf Hf O O Hf O O O O O O O O O Hf O O O O Hf O O Hf Hf Hf O O Hf O Hf Hf O O O O O Hf O Y Ag Y O O Ag O Y Ag O Ag O O O O O Y Ag Y Ag O O Y O", "tags": "100001000111110101000100000111101001000111011101100111001001000100101010111212121111222121222211111122111121212122212122121122121111222222221122111111111111111111111111", "positions_angstrom": [[4.202, 3.446, 12.349], [2.27, 1.735, 8.398], [4.449, 5.534, 6.201], [8.019, 7.15, 5.208], [8.524, 3.012, 6.433], [0.148, 2.944, 10.777], [5.318, 6.712, 5.46], [0.569, 9.319, 8.648], [6.514, 10.289, 7.698], [2.679, 0.693, 9.664], [3.446, 2.02, 12.262], [6.001, 8.627, 9.87], [9.302, 6.647, 14.391], [3.016, 0.352, 14.683], [6.81, 8.898, 8.516], [9.8, 0.861, 12.216], [5.598, 1.404, 5.835], [8.35, 9.026, 9.103], [6.651, 0.181, 6.1], [6.735, 7.722, 7.406], [9.37, 0.597, 7.852], [1.581, 10.213, 14.198], [8.494, 4.187, 7.545], [1.124, 5.967, 8.324], [9.398, 8.479, 6.899], [2.342, 7.92, 7.177], [1.857, 1.486, 6.811], [0.601, 1.585, 11.549], [3.685, 1.372, 10.739], [3.914, 7.141, 13.966], [8.158, 0.902, 11.705], [7.057, 4.287, 8.246], [9.021, 5.64, 13.077], [2.818, 5.676, 6.107], [5.484, 4.293, 8.59], [5.262, 4.218, 10.141], [4.62, 2.615, 6.333], [8.17, 0.663, 5.664], [8.886, 5.684, 7.129], [6.784, 8.479, 11.325], [1.291, 0.517, 10.514], [5.547, 8.295, 12.387], [1.88, 10.378, 6.579], [4.263, 6.022, 11.605], [8.358, 1.824, 10.307], [9.17, 3.232, 10.143], [4.791, 5.529, 7.796], [4.081, 7.443, 12.398], [2.849, 8.177, 11.674], [1.972, 9.331, 7.812], [1.638, 6.504, 6.857], [1.814, 2.132, 12.484], [3.933, 1.114, 13.497], [7.928, 5.572, 11.923], [9.27, 1.555, 6.529], [6.573, 7.714, 5.786], [0.147, 7.515, 14.056], [0.367, 1.914, 6.252], [4.869, 4.063, 5.601], [7.7, 9.814, 11.557], [4.868, 2.918, 7.935], [9.285, 6.987, 6.247], [3.149, 9.836, 8.804], [6.5, 4.905, 12.39], [9.59, 3.572, 8.573], [6.321, 9.27, 5.314], [5.073, 4.643, 11.682], [9.541, 9.507, 8.155], [7.137, 1.687, 12.583], [3.066, 2.214, 6.014], [6.727, 1.442, 16.926], [0.346, 6.641, 5.856], [4.579, 4.576, 20.148], [7.984, 4.643, 20.125], [9.865, 0.083, 20.495], [2.858, 0.757, 22.807], [6.395, 0.591, 20.68], [8.108, 9.848, 22.328], [4.584, 10.028, 20.248], [6.357, 7.443, 24.341], [6.394, 1.96, 18.949], [8.0, 0.543, 18.831], [9.768, 5.542, 20.673], [9.909, 1.569, 18.695], [9.858, 6.004, 22.818], [2.854, 4.63, 24.292], [8.111, 3.34, 23.914], [5.747, 6.599, 16.477], [4.609, 8.591, 23.912], [6.079, 8.615, 19.982], [1.109, 7.12, 22.526], [4.606, 1.875, 22.521], [4.608, 7.122, 22.523], [2.856, 9.88, 24.275], [7.949, 7.465, 14.61], [7.928, 9.604, 20.207], [2.466, 7.526, 16.925], [2.879, 3.432, 19.837], [1.293, 0.718, 18.647], [0.812, 8.09, 19.419], [9.856, 7.442, 24.341], [2.858, 6.003, 22.818], [2.88, 0.514, 20.796], [1.076, 4.43, 20.256], [4.605, 0.86, 18.697], [-0.077, 2.869, 20.082], [6.357, 6.007, 22.815], [4.956, 4.792, 16.768], [9.862, 2.19, 24.335], [3.171, 4.115, 16.413], [8.108, 8.594, 23.913], [4.524, 6.028, 18.644], [8.113, 4.599, 22.335], [1.112, 1.874, 22.516], [1.103, 9.846, 22.328], [6.302, 3.356, 20.442], [6.36, 9.886, 24.284], [3.221, 8.731, 19.636], [4.613, 9.847, 22.329], [9.863, 4.632, 24.292], [1.301, 9.856, 20.139], [2.858, 2.187, 24.341], [6.402, 5.893, 20.601], [9.668, 0.133, 16.838], [4.604, 4.596, 22.336], [4.607, 3.339, 23.916], [7.682, 5.609, 18.298], [6.358, 4.633, 24.286], [2.413, 6.992, 18.845], [6.42, 7.222, 18.428], [7.692, 10.185, 16.876], [2.835, 5.865, 20.686], [8.107, 7.123, 22.524], [9.86, 0.755, 22.808], [6.358, 2.193, 24.337], [1.108, 8.59, 23.913], [6.358, 0.757, 22.81], [2.86, 7.44, 24.344], [9.857, 9.884, 24.283], [8.109, 1.874, 22.522], [6.401, 3.888, 15.74], [0.069, 2.735, 17.153], [1.111, 3.339, 23.914], [1.108, 4.595, 22.333], [8.517, 4.001, 16.6], [9.872, 6.936, 17.914], [2.121, 8.005, 14.938], [8.823, 2.466, 15.012], [8.244, 8.378, 18.662], [0.636, 8.852, 12.258], [7.627, 7.075, 11.311], [5.936, 8.223, 15.002], [1.972, 6.99, 10.09], [6.174, 8.895, 17.193], [1.666, 3.947, 8.814], [3.924, 9.584, 15.086], [8.211, 3.086, 18.674], [2.581, 1.369, 15.85], [7.109, 10.194, 14.981], [8.506, 4.562, 10.762], [2.928, 2.284, 17.933], [1.229, 4.92, 16.063], [6.77, 1.906, 14.711], [3.881, 9.501, 17.384], [9.679, 5.668, 15.662], [1.177, 5.415, 18.537], [0.133, 1.363, 15.452], [5.036, 3.452, 18.289]]}, "run_times": ["melt and quench of 2 cells with the learned potential PET-MAD, 64 runs (168 atoms): 2,908 to 5,626 s each on 4 vCPUs (AMD EPYC, Intel Xeon).", "r²SCAN relaxation, 120 runs (168 atoms): 112 to 866 s each on 16 vCPUs (AMD EPYC, Intel Xeon).", "HSE06 single point, 4 runs (168 atoms): 666 to 1,757 s each on 16 vCPUs (AMD EPYC, Intel Xeon)."]}